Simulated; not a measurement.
{"formula": "Ca8MgPd2", "space_group": "C2/m", "property": "plasma frequency and Fermi velocity", "method": {"name": "r²SCAN", "program": "The DFT code and BoltzTraP2 26.3.1", "known_error": "In our tests on 28 metals, its plasma frequencies missed the measured ones by 13% in the median and were mostly too high, most of all in the magnets Fe and FeSn, at 1.7 and 2.6 times the measured."}, "notes": ["BoltzTraP2 interpolated the bands from 3405 irreducible k-points. The sums over the Fermi surface are at 300 K, without spin–orbit coupling. The plasma frequency is Drude's, unscreened. All electrons are taken to have one mean free path λ, which isn't calculated. Correlations that make electrons heavier are left out."], "values": {"plasma_frequency_eV": 2.75, "rms_fermi_velocity_1e5_m_per_s": 3.34, "resistivity_times_mean_free_path_1e-16_ohm_m2": 24.1, "lowest_plasma_frequency_eV": 2.57, "highest_plasma_frequency_eV": 2.93, "resistivity_times_mean_free_path_along_best_axis_1e-16_ohm_m2": 21.6, "resistivity_times_mean_free_path_along_worst_axis_1e-16_ohm_m2": 25.8}, "structure": {"cell": {"a": 9.227, "b": 13.686, "c": 5.859, "beta": 102.86}, "sites": [["Ca", "4g", 0, 0.2503, 0], ["Ca", "4i", 0.3851, 0, 0.2068], ["Ca", "8j", 0.1961, 0.1335, 0.582], ["Mg", "2a", 0, 0, 0], ["Pd", "4h", 0, 0.3158, 0.5]], "relaxed_in": "r²SCAN", "starting_structure": "a calculated one from the Alexandria database"}, "ground_state": {"method": "r²SCAN", "program": "dft", "energy_above_hull_meV_per_atom": 50, "magnetic_order": "none"}, "notes_on_the_results": {"notes": ["The plasma frequency is 2.93 eV at 2° from [10−1], 2.75 along b and 2.57 at 26° from the normal to the ab plane, with a root mean square of 2.75. On their own k-mesh, these sums have 0.85 states per eV and atom at the Fermi level.", "The resistivity times λ is 21.6 × 10⁻¹⁶ Ω m² along [10−1], 25.6 at 25° from [101] and 25.8 along b, with a harmonic mean of 24.1."]}, "run_times": {"this_property": ["r²SCAN single point with band energies, 11 runs (11 atoms, 150 k-points): from 13 s (bands at 63 k-points) to 98 s (bands at 1,135 k-points) on 16 vCPUs (AMD EPYC), summing to 6.7 min.", "BoltzTraP2, band interpolation and Boltzmann transport, 4 runs (11 atoms, 9 bands): from 3 s (63 irreducible k-points) to 9 s (1,328 irreducible k-points) on 4 vCPUs (AMD EPYC), summing to 20 s.", "BoltzTraP2, band interpolation and Boltzmann transport (11 atoms, 9 bands, 3,405 irreducible k-points): 37 s on 32 vCPUs (AMD EPYC).", "Together these used 2.1 vCPU-hours."]}}